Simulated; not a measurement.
{"material": "P-42₁c Pd₄Se(100) on Imm2 Cu₂GeTe₃(010)", "family": "joints between two conductors", "design": {"substrate": "Cu2GeTe3", "film": "Pd4Se", "fit": 1}, "method": "One abrupt interface between two stoichiometric slabs in vacuum, at 0 K, with the film strained to the substrate. Indices are on the axes of each space group's standard setting. Each crystal was relaxed beforehand in r²SCAN+rVV10 in VASP. The learned potential PET-MAD ranked its faces and endings, and with D3 chose the arrangement, and but for magnetic metals and some other magnets set the film's thinning and inner displacements and each slab's far face, which DFT holds as they are. r²SCAN+rVV10 in our DFT code (PAW, 480 eV, dipole correction) relaxed up to 6 Å on each side of the interface, and the same atoms of each slab alone, for up to three pairs of endings. The values are those of the pair with the highest work of separation less the cost of its two cuts, which is the potential's less what the bare slabs gain in DFT.", "check_against_measurements": {"summary": "The works were compared with published values for 30 pairs. The 6 pairs of solid elements, whose values rest on estimated surface energies, were 0.27 J/m² off (root mean square), but the 24 of a metal on a carbide, nitride or boride, mostly measured as liquid drops and then raised by 28% (the median by which the solid metals' calculated surface energies exceed their liquids' measured surface tensions), were 1.3 J/m² too high on average, and their differences hardly beat predicting none (1.15 against 1.26 J/m²). The work functions of 41 faces, nearly all of elements, were 0.31 eV off, and 0.11 eV too low on average. Works between other compounds, and the distance, are unchecked. About a fifth of the library was added after this comparison: most of its magnets, ordered alloys and semimetals, every crystal of over 24 atoms, and those with Pr, Nd or a noble gas.", "properties": {"work of separation": {"bar": "missed, with an error in a change of 1.18 J/m², against a bar of 0.45 and 1.44 for predicting no change", "least_change_taken_as_resolved": "1.45 J/m²"}, "contact potential": {"bar": "missed, with an error in a change of 0.41 eV, against a bar of 0.30 and 0.82 for predicting no change", "least_change_taken_as_resolved": "0.45 eV"}}}, "warnings": ["Nothing tests how far the two crystals would react in time, or whether this interface could be grown. Other faces, endings or oxygen contents can give very different values."], "caution": "Some of these results are doubtful; see the notes after them.", "substrate": {"formula": "Cu2GeTe3", "space_group": "Imm2", "lattice_lengths_A": [4.28, 12.592, 5.886], "face": "(010)", "cells_in_the_ending": 1, "outer_planes_before_relaxing": "CuTe, GeTe at 2.2 Å", "on_the_relaxed_bare_face": "each element's outermost atom lies at a depth of 0.0 Å for Te, 0.7 Å for Cu and 2.2 Å for Ge", "bare_work_function_eV": 4.66}, "film": {"formula": "Pd4Se", "space_group": "P-42_1c", "lattice_lengths_A": [5.255, 5.255, 5.677], "face": "(100)", "cells_in_the_ending": 1, "outer_planes_before_relaxing": "Pd, Pd₂ at 0.6 Å, Pd at 1.3 Å, Se at 2.0 Å", "on_the_relaxed_bare_face": "each element's outermost atom lies at a depth of 0.0 Å for Pd and 0.2 Å for Se", "note": "The lattice lengths are the unstrained crystal's, and the bare levels the strained film's.", "bare_work_function_eV": 5.0}, "fit": "4 cells of Pd₄Se(100) on 5 of Cu₂GeTe₃(010), with [001] along [001], in 126.0 Å² and 160 atoms; the film is strained by +3.7% and +1.8% in the plane and −3.0% along its normal", "values": {"work_of_separation_J_per_m2": 1.79, "shortest_distance_across_A": 2.51, "contact_potential_eV": 0.33}, "standard_errors": {}, "definitions": {"work_of_separation_J_per_m2": "The energy to part the interface into two relaxed slabs, with the film still strained.", "shortest_distance_across_A": "The shortest distance between an atom of the substrate and one of the film.", "contact_potential_eV": "The film's work function less the substrate's, on the bare faces that join."}, "search": ["the learned potential PET-MAD, with D3's dispersion, relaxed 32 placings of 2 pairs of endings, and has a work of separation of 1.78 J/m² for this one", "Cu₂GeTe₃ ends, before relaxing and in one cell of its face, in CuTe, GeTe at 2.2 Å", "Pd₄Se ends, before relaxing and in one cell of its face, in Pd, Pd₂ at 0.6 Å, Pd at 1.3 Å, Se at 2.0 Å"], "other_endings": ["in the same DFT with Pd₄Se ending in Se, Pd at 0.7 Å, Pd₂ at 1.3 Å, Pd at 2.0 Å, which ranks 0.76 J/m² behind: contact potential +0.48 eV and work of separation 1.01 J/m², with a bare work function of 5.14 eV for Pd₄Se and Se–Cu nearest across (its joined cell's furthest atom, of Cu, moved 0.68 Å; less sure, for a slab that may have changed form)"], "bonding": "shortest distance across 2.51 Å (Pd–Cu, the film's atom first); contacts within 1.17 times their covalent radii and 0.7 Å of both atoms' shortest: Pd–Cu 12.7 per nm² at 2.51–2.91 Å, Pd–Te 17.5 per nm² at 2.53–3.19 Å, Pd–Ge 1.6 per nm² at 2.58–2.90 Å", "structure": {"cell_A": [[0.0, 5.886, 0.0], [-21.399, 0.0, 0.0], [0.0, 0.0, 38.4]], "symbols": "Te Cu Ge Te Cu Te Te Cu Ge Te Cu Te Te Cu Ge Te Cu Te Te Cu Ge Te Cu Te Te Cu Ge Te Cu Te Te Cu Ge Te Cu Te Te Cu Ge Te Cu Te Te Cu Ge Te Cu Te Te Cu Ge Te Cu Te Te Cu Ge Te Cu Te Se Pd Pd Pd Pd Se Pd Pd Pd Pd Se Pd Pd Pd Pd Se Pd Pd Pd Pd Se Pd Pd Pd Pd Se Pd Pd Pd Pd Se Pd Pd Pd Pd Se Pd Pd Pd Pd Se Pd Pd Pd Pd Se Pd Pd Pd Pd Se Pd Pd Pd Pd Se Pd Pd Pd Pd Se Pd Pd Pd Pd Se Pd Pd Pd Pd Se Pd Pd Pd Pd Se Pd Pd Pd Pd Se Pd Pd Pd Pd Se Pd Pd Pd Pd Se Pd Pd Pd Pd Se Pd Pd Pd Pd", "substrate_atoms": 60, "positions_from_the_learned_potential_A": [[-14.99, 4.37, 7.34], [-17.12, 5.49, 8.02], [-14.98, 3.13, 9.6], [-17.12, 1.5, 9.64], [-17.12, 0.02, 11.72], [-14.98, 4.54, 11.8], [-17.22, 1.46, 13.86], [-14.98, 2.6, 13.54], [-17.23, 0.09, 16.25], [-15.03, 4.51, 15.29], [-15.55, 4.99, 17.76], [-13.89, 2.64, 17.72], [-10.71, 4.37, 7.34], [-12.84, 5.49, 8.02], [-10.7, 3.13, 9.6], [-12.84, 1.5, 9.64], [-12.84, 0.02, 11.72], [-10.7, 4.54, 11.8], [-12.74, 1.47, 13.87], [-10.64, 2.83, 13.67], [-12.78, 5.81, 16.21], [-10.32, 4.46, 15.66], [-10.42, 4.22, 18.13], [-10.96, 1.4, 18.28], [-6.43, 4.37, 7.34], [-8.56, 5.49, 8.02], [-6.42, 3.13, 9.6], [-8.56, 1.5, 9.64], [-8.56, 0.02, 11.72], [-6.42, 4.54, 11.8], [-8.4, 1.67, 13.62], [-6.35, 3.14, 13.98], [-8.52, 0.59, 15.99], [-6.4, 4.79, 16.04], [-8.74, 2.53, 17.43], [-6.12, 1.97, 18.24], [-2.15, 4.37, 7.34], [-4.28, 5.49, 8.02], [-2.14, 3.13, 9.6], [-4.28, 1.5, 9.64], [-4.28, 0.02, 11.72], [-2.14, 4.54, 11.8], [-4.34, 1.59, 13.73], [-2.2, 2.95, 13.81], [-4.15, 0.54, 16.13], [-2.41, 4.35, 16.02], [-3.55, 2.39, 17.54], [-0.55, 1.94, 18.18], [-19.27, 4.37, 7.34], [-0.0, 5.49, 8.02], [-19.26, 3.13, 9.6], [-0.0, 1.5, 9.64], [-21.4, 0.02, 11.72], [-19.26, 4.54, 11.8], [-0.12, 1.51, 13.8], [-19.34, 2.84, 13.72], [-0.16, 0.1, 16.05], [-19.43, 4.34, 15.8], [-19.74, 3.32, 18.06], [-17.18, 2.36, 18.12], [-14.17, 5.13, 31.06], [-15.31, 3.11, 30.26], [-16.06, 0.14, 29.83], [-13.43, 1.13, 29.66], [-12.74, 4.14, 29.37], [-11.48, 2.15, 28.58], [-15.3, 4.2, 27.82], [-14.87, 1.28, 27.28], [-12.16, 0.13, 27.18], [-12.68, 3.13, 26.68], [-14.11, 5.15, 25.97], [-15.53, 3.11, 25.31], [-16.07, 0.18, 24.78], [-13.39, 1.28, 24.62], [-12.92, 4.17, 24.1], [-11.4, 2.34, 23.36], [-15.43, 4.3, 22.76], [-14.74, 1.65, 22.23], [-12.2, 0.32, 22.32], [-12.51, 3.6, 21.39], [-14.19, 5.39, 21.04], [-15.29, 3.45, 19.9], [-15.91, 0.74, 19.74], [-13.05, 1.47, 19.87], [-12.99, 4.9, 18.63], [-19.52, 5.13, 31.06], [-20.66, 3.11, 30.26], [-0.01, 0.14, 29.83], [-18.78, 1.13, 29.66], [-18.09, 4.14, 29.37], [-16.83, 2.15, 28.58], [-20.65, 4.2, 27.82], [-20.22, 1.28, 27.28], [-17.51, 0.13, 27.18], [-18.03, 3.13, 26.68], [-19.46, 5.15, 25.97], [-20.88, 3.11, 25.31], [-0.02, 0.18, 24.78], [-18.74, 1.28, 24.62], [-18.23, 4.21, 24.06], [-16.81, 2.21, 23.45], [-20.77, 4.22, 22.78], [-20.16, 1.25, 22.26], [-17.45, 0.23, 22.08], [-17.77, 3.18, 21.4], [-19.41, 5.06, 20.95], [-20.95, 3.08, 20.3], [-0.03, 5.83, 19.76], [-18.91, 1.31, 19.67], [-17.8, 4.75, 19.02], [-3.47, 5.13, 31.06], [-4.61, 3.11, 30.26], [-5.36, 0.14, 29.83], [-2.73, 1.13, 29.66], [-2.04, 4.14, 29.37], [-0.78, 2.15, 28.58], [-4.6, 4.2, 27.82], [-4.17, 1.28, 27.28], [-1.46, 0.13, 27.18], [-1.98, 3.13, 26.68], [-3.41, 5.15, 25.97], [-4.83, 3.11, 25.31], [-5.37, 0.18, 24.78], [-2.69, 1.28, 24.62], [-2.2, 4.18, 24.09], [-0.73, 2.19, 23.43], [-4.71, 4.19, 22.67], [-4.12, 1.25, 22.22], [-1.47, 0.17, 22.14], [-2.02, 3.07, 21.49], [-3.32, 5.05, 20.85], [-4.56, 3.09, 19.95], [-5.4, 0.12, 19.91], [-2.61, 1.08, 19.52], [-2.05, 4.12, 18.77], [-8.82, 5.13, 31.06], [-9.96, 3.11, 30.26], [-10.71, 0.14, 29.83], [-8.08, 1.13, 29.66], [-7.39, 4.14, 29.37], [-6.13, 2.15, 28.58], [-9.95, 4.2, 27.82], [-9.52, 1.28, 27.28], [-6.81, 0.13, 27.18], [-7.33, 3.13, 26.68], [-8.76, 5.15, 25.97], [-10.18, 3.11, 25.31], [-10.72, 0.18, 24.78], [-8.04, 1.28, 24.62], [-7.52, 4.09, 24.07], [-6.05, 2.16, 23.44], [-9.97, 4.33, 22.7], [-9.43, 1.29, 22.33], [-6.9, 0.11, 22.22], [-7.01, 2.84, 21.27], [-8.43, 4.74, 20.81], [-10.05, 2.86, 20.21], [-10.66, 5.66, 20.21], [-8.15, 0.94, 19.52], [-7.22, 4.31, 18.61]], "relaxed_positions_A": [[-14.99, 4.37, 7.34], [-17.12, 5.49, 8.02], [-14.98, 3.13, 9.6], [-17.12, 1.5, 9.64], [-17.12, 0.02, 11.72], [-14.98, 4.54, 11.8], [-17.23, 1.43, 13.86], [-15.01, 2.61, 13.51], [-17.32, 0.08, 16.32], [-15.05, 4.5, 15.27], [-15.57, 4.99, 17.74], [-13.77, 2.72, 17.75], [-10.71, 4.37, 7.34], [-12.84, 5.49, 8.02], [-10.7, 3.13, 9.6], [-12.84, 1.5, 9.64], [-12.84, 0.02, 11.72], [-10.7, 4.54, 11.8], [-12.76, 1.5, 13.82], [-10.65, 2.85, 13.68], [-12.82, 5.84, 16.14], [-10.38, 4.49, 15.66], [-10.52, 4.18, 18.1], [-11.0, 1.37, 18.34], [-6.43, 4.37, 7.34], [-8.56, 5.49, 8.02], [-6.42, 3.13, 9.6], [-8.56, 1.5, 9.64], [-8.56, 0.02, 11.72], [-6.42, 4.54, 11.8], [-8.42, 1.67, 13.61], [-6.37, 3.16, 13.98], [-8.56, 0.63, 15.99], [-6.44, 4.8, 16.08], [-8.77, 2.5, 17.54], [-6.13, 2.01, 18.27], [-2.15, 4.37, 7.34], [-4.28, 5.49, 8.02], [-2.14, 3.13, 9.6], [-4.28, 1.5, 9.64], [-4.28, 0.02, 11.72], [-2.14, 4.54, 11.8], [-4.36, 1.59, 13.72], [-2.21, 2.96, 13.79], [-4.16, 0.53, 16.13], [-2.41, 4.31, 16.04], [-3.55, 2.34, 17.6], [-0.57, 1.94, 18.23], [-19.27, 4.37, 7.34], [-0.0, 5.49, 8.02], [-19.26, 3.13, 9.6], [-0.0, 1.5, 9.64], [-21.4, 0.02, 11.72], [-19.26, 4.54, 11.8], [-0.13, 1.52, 13.77], [-19.33, 2.82, 13.68], [-0.21, 0.12, 16.03], [-19.5, 4.31, 15.79], [-19.73, 3.2, 18.0], [-17.15, 2.37, 18.14], [-14.14, 5.14, 31.07], [-15.28, 3.11, 30.27], [-16.02, 0.14, 29.84], [-13.39, 1.13, 29.68], [-12.7, 4.15, 29.38], [-11.44, 2.16, 28.59], [-15.26, 4.21, 27.84], [-14.83, 1.29, 27.29], [-12.12, 0.13, 27.2], [-12.65, 3.13, 26.69], [-14.07, 5.16, 25.98], [-15.49, 3.12, 25.32], [-16.03, 0.18, 24.79], [-13.35, 1.29, 24.63], [-12.86, 4.19, 24.12], [-11.36, 2.31, 23.41], [-15.38, 4.29, 22.76], [-14.77, 1.56, 22.27], [-12.18, 0.34, 22.31], [-12.43, 3.59, 21.44], [-14.15, 5.34, 21.03], [-15.31, 3.43, 19.88], [-15.93, 0.68, 19.76], [-13.08, 1.51, 19.93], [-13.07, 5.05, 18.58], [-19.48, 5.14, 31.07], [-20.63, 3.11, 30.27], [0.03, 0.14, 29.84], [-18.74, 1.13, 29.68], [-18.05, 4.15, 29.38], [-16.79, 2.16, 28.59], [-20.61, 4.21, 27.84], [-20.18, 1.29, 27.29], [-17.47, 0.13, 27.2], [-18.0, 3.13, 26.69], [-19.42, 5.16, 25.98], [-20.84, 3.12, 25.32], [0.02, 0.18, 24.79], [-18.7, 1.29, 24.63], [-18.19, 4.23, 24.08], [-16.79, 2.25, 23.47], [-20.72, 4.22, 22.79], [-20.14, 1.26, 22.27], [-17.44, 0.26, 22.1], [-17.78, 3.21, 21.4], [-19.37, 5.08, 20.96], [-20.91, 3.1, 20.29], [-0.01, 5.86, 19.82], [-18.88, 1.32, 19.67], [-17.87, 4.78, 18.9], [-3.44, 5.14, 31.07], [-4.58, 3.11, 30.27], [-5.32, 0.14, 29.84], [-2.69, 1.13, 29.68], [-2.0, 4.15, 29.38], [-0.74, 2.16, 28.59], [-4.56, 4.21, 27.84], [-4.13, 1.29, 27.29], [-1.42, 0.13, 27.2], [-1.95, 3.13, 26.69], [-3.37, 5.16, 25.98], [-4.79, 3.12, 25.32], [-5.33, 0.18, 24.79], [-2.65, 1.29, 24.63], [-2.13, 4.2, 24.12], [-0.7, 2.2, 23.45], [-4.63, 4.18, 22.73], [-4.08, 1.24, 22.26], [-1.45, 0.16, 22.15], [-1.98, 3.07, 21.52], [-3.31, 5.02, 20.88], [-4.57, 3.05, 20.03], [-5.34, 0.12, 19.86], [-2.59, 1.07, 19.6], [-2.07, 4.11, 18.8], [-8.79, 5.14, 31.07], [-9.93, 3.11, 30.27], [-10.67, 0.14, 29.84], [-8.04, 1.13, 29.68], [-7.35, 4.15, 29.38], [-6.09, 2.16, 28.59], [-9.91, 4.21, 27.84], [-9.48, 1.29, 27.29], [-6.77, 0.13, 27.2], [-7.3, 3.13, 26.69], [-8.72, 5.16, 25.98], [-10.14, 3.12, 25.32], [-10.68, 0.18, 24.79], [-8.0, 1.29, 24.63], [-7.48, 4.14, 24.09], [-6.01, 2.18, 23.48], [-9.93, 4.29, 22.73], [-9.38, 1.27, 22.33], [-6.78, 0.12, 22.19], [-7.04, 2.89, 21.36], [-8.43, 4.79, 20.9], [-9.95, 2.88, 20.18], [-10.68, 5.58, 20.21], [-8.1, 0.95, 19.59], [-7.24, 4.32, 18.68]], "largest_force_eV_per_A": 0.038}, "notes_on_the_results": {"warnings": ["The joined cell has rearranged, moving an atom of Te in Cu₂GeTe₃ by 2.5 Å, and another search could end elsewhere.", "The crystals have begun to react or mix, and the values include that. These atoms have lost at least half of their shortest bonds to their own crystal, and are bonded to the other: 1 Te of Cu₂GeTe₃ (from Cu to Pd).", "Alone, the slab of Pd₄Se has rearranged, moving an atom of Se by 2.2 Å. Its bare levels are that slab's, and the work is measured against it."]}, "run_times": ["structure search with the learned potential PET-MAD and D3 (160 atoms): 630 s on 16 vCPUs (AMD EPYC).", "r²SCAN+rVV10 relaxation of a slab in our DFT code, 5 runs (60 to 160 atoms): 131 to 1,695 s each on 16 vCPUs (AMD EPYC, Intel Xeon).", "r²SCAN+rVV10 single point of a slab in our DFT code, 5 runs (60 to 160 atoms): 121 to 779 s each on 16 vCPUs (AMD EPYC, Intel Xeon)."]}